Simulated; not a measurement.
{"formula": "C11H12N2OS", "space_group": "P-1", "property": "refractive index and optical absorption", "method": {"name": "r²SCAN+rVV10 by independent particles, moved to HSE06's gap, without excitons, local fields, phonons or spin–orbit coupling", "program": "dft", "known_error": "In our tests on three crystals of molecules or rare-gas atoms the refractive index was 6 to 9% too high, partly because their relaxed cells are denser than the measured ones."}, "notes": ["Local fields, which are strong in a molecule or a molecular ion, would lower the index most along its bonds, and can halve the birefringence, though they hardly changed a carbonate's.", "The onsets rest on HSE06's gap, which is too narrow in such crystals, and leave out excitons, which lower a real edge and so take back much of that error, or reverse it. In our two tests, that gap lay 0.3 and 0.4 eV above the measured edge of absorption.", "Coordinates of k are in the reciprocal axes of the conventional cell.", "The remaining notes are on the crystal's structure and ground state.", "In a crystal of molecules, the gap in r²SCAN+rVV10 was typically 35 to 45% narrower than by G₀W₀ in our tests."], "structure": {"cell": {"a": 5.234, "b": 7.291, "c": 13.442, "alpha": 93.12, "beta": 90.41, "gamma": 106.83}, "sites": [["C", "2i", 0.0525, 0.3512, 0.3073], ["C", "2i", 0.0682, 0.6464, 0.8654], ["C", "2i", 0.0728, 0.2329, 0.6403], ["C", "2i", 0.0867, 0.3091, 0.4672], ["C", "2i", 0.0968, 0.169, 0.8229], ["C", "2i", 0.1216, 0.4103, 0.2114], ["C", "2i", 0.2096, 0.7656, 0.6778], ["C", "2i", 0.2413, 0.2668, 0.7339], ["C", "2i", 0.2777, 0.2144, 0.9156], ["C", "2i", 0.328, 0.7593, 0.8487], ["C", "2i", 0.4013, 0.8204, 0.7543], ["H", "2i", 0.0133, 0.6015, 0.9398], ["H", "2i", 0.0275, 0.0139, 0.8064], ["H", "2i", 0.0811, 0.7837, 0.1641], ["H", "2i", 0.1761, 0.1407, 0.9792], ["H", "2i", 0.3206, 0.4982, 0.197], ["H", "2i", 0.3115, 0.4225, 0.7496], ["H", "2i", 0.3411, 0.3686, 0.9361], ["H", "2i", 0.3955, 0.4099, 0.5706], ["H", "2i", 0.4197, 0.2209, 0.7179], ["H", "2i", 0.3996, 0.0905, 0.2604], ["H", "2i", 0.4572, 0.1689, 0.9033], ["H", "2i", 0.4734, 0.8001, 0.9097], ["O", "2i", 0.1598, 0.8668, 0.3664], ["N", "2i", 0.2017, 0.3255, 0.5603], ["N", "2i", 0.2171, 0.3934, 0.3917], ["S", "2i", 0.2467, 0.8257, 0.5547]], "relaxed_in": "r²SCAN+rVV10", "starting_structure": "a measured one from the Crystallography Open Database"}, "values": {"refractive_index_at_long_wavelengths": 1.84, "electronic_permittivity": 3.39, "refractive_index_at_589_nm": 1.9, "refractive_index_at_589_nm_by_polarisation": {"at 22° from b": 1.57, "at 36° from a": 1.94, "at 11° from c": 2.14}, "birefringence_at_long_wavelengths": 0.493, "birefringence_at_589_nm": 0.576, "abbe_number": 19, "onset_of_direct_absorption_at_1_per_μm_eV": 4.27, "onset_above_band_gap_eV": 0.06, "onset_of_direct_absorption_at_10_per_μm_eV": 4.27, "direct_absorption_at_589_nm_per_μm": 0, "efficiency_of_an_ideal_solar_cell_0.5_μm_thick_by_direct_absorption_percent": 0.0}, "ground_state": {"method": "r²SCAN+rVV10", "program": "dft", "energy_above_hull_meV_per_atom": 149, "magnetic_order": "none"}, "notes_on_the_results": {"notes": ["Every transition is moved up by 0.74 eV, which makes the least direct gap 4.27 eV, as in HSE06. The band gap in HSE06 is 4.21 eV, and without phonons nothing is absorbed between the two.", "The transition across r²SCAN+rVV10's least direct gap, at the zone-boundary point k = (0.5, 0, −0.5), is allowed: its Kane energy 2|p|²/m is 2.08 eV, as a mean over polarisations.", "Some polarisation reaches 1 per μm at 4.27 eV, and at 4.55 eV all of them do, a spread of 0.28 eV. The first polarisation lies at 5° from c and the last at 38° from a, 82° apart.", "Up to 11 eV, the mean ε₂, smoothed by 0.1 eV, has 6 peaks, of which the lowest in energy and the most prominent are 3.6 at 4.4 eV, 4.1 at 5.0 eV, 3.1 at 5.8 eV and 1.7 at 7.1 eV."]}, "run_times": {"this_property": ["HSE06 single point with band energies (54 atoms, 16 k-points, bands at 5 k-points): 38 s on 16 vCPUs (AMD EPYC).", "r²SCAN+rVV10 single point with independent-particle optics (54 atoms, 40 k-points, 20-point k-mesh for the optics, 202 bands, k·p interpolation between the k-points): 33 s on 16 vCPUs (AMD EPYC).", "r²SCAN+rVV10 single point with independent-particle optics (54 atoms, 40 k-points, 1 k-point for the optics, 80 empty bands): 31 s on 16 vCPUs (AMD EPYC).", "Together these used 27 vCPU-minutes."]}}